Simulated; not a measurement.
{"formula": "Cs2RbEuF6", "space_group": "P2_1/c", "property": "Mössbauer parameters", "of": {"nucleus": "151Eu"}, "method": {"name": "r²SCAN", "program": "dft", "known_error": "In our tests its isomer shifts missed 26 measured ones by 1.3 mm/s on average, of a range of 14."}, "notes": ["The parameters are for atoms at rest. Velocities are for the γ ray of 21.54 keV. The coupling is eQVzz, for the ground level's tabulated quadrupole moment Q of +903 mb (Stone, IAEA, INDC(NDS)-0833, 2021).", "The isomer shift is against EuF₃, from the density at the nucleus by a straight line that is fitted to the measured shifts of 26 sites. It spreads the shifts of Eu(II) about half as widely again as they are measured. For Eu(III) it has held only in oxides and a fluoride. Beside Cl and Br, r²SCAN left that ion partly divalent, and its shift 4 mm/s too low. We haven't compared this nucleus's calculated couplings with measured ones.", "Spin–orbit coupling is left out, which can move the gradients at and beside Eu. In our tests it moved some heavy elements' by next to nothing, and Bi's in Bi₂Se₃ by over half.", "The gradients are those of the magnetic state, whose order, uneven filling of the orbitals or slight distortion can give a site a gradient or an asymmetry that the structure's symmetry forbids.", "The remaining notes are on the crystal's structure and ground state.", "r²SCAN puts Eu's filled 4f levels too high, which narrows the gap of a compound of divalent Eu or closes it, and its volume can be 5% too small. It also binds trivalent Eu too weakly, by about 0.6 eV for each Eu atom beyond its usual error, in our test against measurement.", "Beside the open 4f shell of trivalent Ce, Eu or Yb, the gap in r²SCAN usually opens at the 4f levels, and was 4 to 8 times too narrow in our tests on five oxides.", "r²SCAN can choose the wrong magnetic order, or give one to a crystal that really has none."], "caution": "The crystal's structure or ground state is in some doubt; see the notes after the results.", "structure": {"cell": {"a": 6.872, "b": 6.91, "c": 11.859, "beta": 125.57}, "sites": [["Cs", "4e", 0.259, 0.0319, 0.7492], ["Rb", "2a", 0, 0, 0], ["Eu", "2d", 0.5, 0, 0.5], ["F", "4e", 0.1963, 0.0345, 0.2773], ["F", "4e", 0.2864, 0.6927, 0.0406], ["F", "4e", 0.3557, 0.2474, 0.0475]], "relaxed_in": "r²SCAN", "starting_structure": "a guess, made by putting other elements into another crystal's structure, and relaxing or resizing it with learned potentials"}, "values": {"sites": {"Eu": {"isomer_shift_mm_per_s": 2.3, "quadrupole_coupling_mm_per_s": null}}}, "ground_state": {"method": "r²SCAN", "program": "dft", "energy_above_hull_meV_per_atom": 0, "magnetic_order": "ferromagnetic", "kind_of_order_is_decided_in_this_method": false}, "notes_on_the_results": {"notes": ["At Eu the calculation gives a quadrupole coupling eQVzz of +4.55 mm/s, from Vzz = +3.62 at 53° to its shortest bond (to F) and η = 0.15, with Vzz in 10²¹ V/m².", "No quadrupole coupling is given as a value, since the f shell isn't half full, and this calculation can't be relied on for which of its orbitals are filled.", "No hyperfine field is given, since in our tests at Eu and Gd its contact part was 3 to 8 times the whole measured field.", "The remaining notes are on the crystal's structure and ground state.", "Learned potentials relaxed some other structures of this formula and put them higher, and DFT didn't calculate them, so one may still be lower.", "Its Eu has a moment of about 6 μB, which marks it as trivalent, or nearly so. The real trivalent ion has no moment in its ground state, since its orbital moment, which is left out here, cancels its spin. r²SCAN also puts its one empty majority-spin 4f level at or just above the Fermi level, which closes any real gap or makes it far too narrow.", "The magnetic order is undecided, since the lowest states are too close to rank with confidence."]}, "run_times": {"this_property": ["r²SCAN single point with electric field gradients (20 atoms, 100 k-points, spin-polarised): 48 s on 16 vCPUs (AMD EPYC)."]}}